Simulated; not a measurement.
{"formula": "La2RhAu3", "space_group": "Pmm2", "property": "relaxed structure and formation energy", "method": {"name": "r²SCAN", "program": "dft", "known_error": "On alloys and other crystals with few anions or none in our tests, it missed measured formation enthalpies by 0.05 eV per atom and volumes by 1.5% on average. Its competing phases and elements may have used any of our builds. Put on one zero, their energies agreed within 0.13 meV per atom in nine of ten, but about one magnetic run in fifty ended in another state."}, "notes": ["The values with spin–orbit coupling rest on a further run, with no atom moved. All the others leave it out.", "The hull is built from a list of measured and predicted phases of these elements, in the same method. Most of those were relaxed by a learned potential and then loosely by DFT, which in a few left the potential's cell as it was.", "In our tests the cohesive energies of 22 transition metals missed by 0.4 eV per atom on average, and a compound carries its elements' errors in proportion.", "The states at the Fermi level are averaged over about 0.1 eV.", "A label such as La1 counts that element's sites, in the structure's order.", "The formation energy is relative to double hcp La, fcc Rh and fcc Au.", "Our list of phases has no other structure of this formula, so none was compared."], "values": {"formation_energy_eV_per_atom": -0.79, "energy_above_hull_meV_per_atom": 56, "cohesive_energy_eV_per_atom": 4.72, "band_gap_eV": 0.0, "states_at_fermi_level_per_eV_per_atom": 0.54, "unenhanced_sommerfeld_coefficient_mJ_per_K2_per_mol_of_atoms": 1.28, "density_g_per_cm3": 11.1, "volume_Å3_per_atom": 24.22, "magnetic_order": "none", "formation_energy_with_spin_orbit_eV_per_atom": -0.798, "band_gap_with_spin_orbit_eV": 0.0, "states_at_fermi_level_with_spin_orbit_per_eV_per_atom": 0.55, "dimensions_of_bonding": 3, "is_polar": true, "nearest_neighbours_Å": {"Rh–Au": 2.62, "Au–Au": 2.72, "La–Rh": 2.77, "La–Au": 3.03}, "neighbours": {"La1": "2 Rh at 2.77 Å (89° apart), 10 Au (2 at 3.38, 4 at 3.39 and 4 at 3.51 Å) and 2 La at 3.88 Å", "La2": "8 Au (2 at 3.03, 2 at 3.11 and 4 at 3.38 Å), 4 Rh at 3.54 Å and 2 La at 3.88 Å", "Rh": "3 Au (2 at 2.62 and 1 at 2.75 Å) and 6 La (2 at 2.77 and 4 at 3.54 Å)", "Au1": "1 Rh at 2.75 Å, 2 Au at 2.80 Å and 6 La at 3.38 Å", "Au2": "2 Rh at 2.62 Å, 1 Au at 2.72 Å and 6 La (2 at 3.03 and 4 at 3.39 Å)", "Au3": "3 Au (1 at 2.72 and 2 at 2.80 Å) and 6 La (2 at 3.11 and 4 at 3.51 Å)"}, "shortest_distances_of_other_pairs_Å": {"Rh–Rh": 3.88}, "lowest_mixture_of_other_formulas": [{"formula": "LaAu2", "space_group": "P6/mmm", "share_of_atoms": 0.75, "formation_energy_eV_per_atom": -0.885, "structure_is_by_analogy": true}, {"formula": "LaRh2", "space_group": "Fd-3m", "share_of_atoms": 0.25, "formation_energy_eV_per_atom": -0.731, "structure_is_from": "the Materials Project"}], "energy_above_that_mixture_meV_per_atom": 56}, "structure": {"cell": {"a": 3.876, "b": 5.009, "c": 7.487}, "sites": [["La", "1a", 0, 0, 0], ["La", "1b", 0, 0.5, 0.4739], ["Rh", "1c", 0.5, 0, 0.2638], ["Au", "1c", 0.5, 0, 0.6308], ["Au", "1d", 0.5, 0.5, 0.1623], ["Au", "1d", 0.5, 0.5, 0.799]], "relaxed_in": "r²SCAN", "before_relaxation": {"source": "a calculated one from the Alexandria database", "space_group": "Pmm2", "cell": {"a": 3.849, "b": 5.033, "c": 7.598}, "sites": [["La", "1a", 0, 0, 0], ["La", "1b", 0, 0.5, 0.4714], ["Rh", "1c", 0.5, 0, 0.2684], ["Au", "1c", 0.5, 0, 0.6322], ["Au", "1d", 0.5, 0.5, 0.1591], ["Au", "1d", 0.5, 0.5, 0.7974]]}}, "notes_on_the_results": {"notes": ["DFT reaches this structure both by itself and after a learned potential has taken the relaxation's first steps. No distortion of lower symmetry was looked for, except any that an order of spins or orbitals brings, so the crystal may be unstable against one.", "No lower state came from starting with parallel or opposed spins."]}, "run_times": {"relaxation_and_ground_state": ["The learned potential PET-MAD, first guess at the structure, which DFT may not use (6 atoms): 16 s on 4 vCPUs (AMD EPYC).", "r²SCAN single point, 13 runs: from 13 s (6 atoms, 240 k-points, light settings) to 59 s (12 atoms, 120 k-points, spin-polarised, light settings) on 4 vCPUs (AMD EPYC), summing to 6.5 min.", "r²SCAN relaxation, 2 runs (6 atoms): 17 s (108 k-points, 4 steps) and 52 s (280 k-points, 8 steps) on 4 vCPUs (AMD EPYC).", "r²SCAN relaxation (6 atoms, 600 k-points, 4 steps): 19 s on 16 vCPUs (AMD EPYC).", "r²SCAN single point with band energies (6 atoms, 320 k-points, bands at 282 k-points): 14 s on 16 vCPUs (AMD EPYC).", "r²SCAN single point with density of states (6 atoms, 128 k-points, 1,024-point k-mesh for the density of states): 27 s on 4 vCPUs (AMD EPYC).", "r²SCAN+SOC single point with density of states (6 atoms, 128 k-points, 1,024-point k-mesh for the density of states): 34 s on 16 vCPUs (AMD EPYC).", "Together these used 51 vCPU-minutes."]}}